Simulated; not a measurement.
{"what": "the Ti 2p XPS line, atom by atom", "series": ["the Ti 2p line in this stack, by the atom's bonds and depth, with typical atoms of the commonest and the most unlike bondings", "the Ti 2p line of Ti in each bonding at an interface, from that of the TiN electrode there, by the stack"], "stack": "monoclinic HfO₂(001) between TiN(111) electrodes", "model": "The clean cell has 356 atoms and an area of 159 Å², with sides of 15.3 and 10.4 Å. It repeats the electrode and the oxide with no vacuum, so it's a shorted capacitor with two interfaces, whose outer planes of metal are 18.3 Å apart. The electrode is 7 atomic planes of rock-salt TiN(111), ending in Ti. It's strained by +2.5% and 0.0% in the plane, to fit the oxide, which has r²SCAN's lattice. The oxide has its exact formula, with no further oxygen for the electrode. From interface 1 to 2, its planes of 12 cations have 12, 24, 24, 24, 24, 24 and 12 O atoms before, between and after them. The learned potential PET-MAD annealed its faces from 2200 K, with springs that kept the electrode whole and the layers from mixing. r²SCAN took the lowest of 3 such stacks, tried 28 local disturbances on it (none of the last round lowered it by over 0.06 eV), and relaxed its atoms and period. It is one model, and a real interface has many structures.", "method": "XPS binding energies by ΔSCF in VASP 6.6.1, with plane waves to 420 eV and PAW potentials, in the meta-GGA r²SCAN, the meta-GGA LAK and the GGA PBEsol, each self-consistent. A binding energy is the total energy with one core electron taken from one atom, less the ground state's, with the atoms held. The valence electrons relax about the hole. The hole is spherical and has no spin, and the other core electrons are frozen, so there are no multiplets, spin–orbit splittings, satellites or widths. The structures were relaxed beforehand in our DFT code's r²SCAN. The runs have the one k-point (¼, ¼, 0), 0.2 eV of Gaussian smearing and no spin. The electron goes to the Fermi level, so the cell stays neutral. The hole's periodic images are removed by this study's own model of a Gaussian charge between grounded plates, with the oxide's calculated optical permittivity. The metal's electrons screen the hole, partly on its own atom, whose gain is counted in the bands within about 1 eV of the Fermi level. Holes are made only in the metal and within about 5.5 Å of it, since in so small a cell a further one and its images can pull the oxide's conduction band down to the Fermi level. The PAW files are Hf_sv_GW, N, O and Ti_sv. Where mixing didn't settle, a run went on by direct minimisation, and any error from FEXCP is that first try's.", "known_errors": "Against measurements, this study's HSE06 values (r²SCAN's at metals) were off on average by 0.32 eV (28.4%) in 55 shifts of atoms at interfaces or defects (with the right sign in 50 of the 51 of 0.3 eV or more), 0.33 eV (12.1%) in 16 shifts between layers (with the right sign in 16 of the 16 of 0.3 eV or more) and 0.42 eV (42% of a typical shift of 1 eV) in 38 lines counted from another element's or from a metal's Fermi level. Our marks are 25% with nine right signs in ten for each of the first two groups, and 0.5 eV for the third. By those, the first misses. Without GeO₂'s values, whose miss led us to change Ge's PAW file, the first group was 0.29 eV (26.6%) off, and the first misses. 49 more measured values have no calculated one. A measured peak's assignment to a bonding is itself often inferred, and some were measured on another shell, as Ga's and Ge's 3d. As a test of the frozen core, HSE06's shifts between gas molecules were set against all-electron ΔSCF in PySCF: Ti 2p was, in one shift, 0.29 eV (7%) too large. The oxide's binding energies include this model's interface dipole, and are probably too high: against 18 measurements, such stacks' barriers for electrons in our DFT code's HSE06 were 0.8 eV off on average (25%) with oxidised interfaces and 1.3 eV (42%) with stoichiometric ones, mostly too low. In r²SCAN, in two stacks on Ru, a 4 × 4 mesh of k-points lowered the metal's line by 0.12 to 0.13 eV, which can be most of a metal atom's shift, and six of the oxide's by up to 0.06 eV (6% of a shift of 1 eV). In four stacks, twice the area moved eight of the oxide's lines by −0.07 to +0.12 eV. It raised most those whose hole draws part of an electron into the oxide, as happens where the barrier is low. ", "conventions": "A shift is positive where the binding energy is higher, and counts from a layer's mean line in the clean stack: Ti 2p from that of the electrode. A mean line is that of the layer's regular inner atoms, with their mean initial state and the mean screening of up to three of them. In the oxide they are those 3 to 5.5 Å from the metal, which screens them more than it would a thick film, and so unevenly that this zero is uncertain by a few tenths of an eV. A shift's initial-state part is that of the core's Kohn–Sham level in the ground state, and its final-state part is the rest, which comes from how the hole is screened. Each binding energy is calculated as a difference from the same line in a gas, and put on an absolute scale by the measured Ti 2p₃/₂ at 465.4 eV in TiCl₄ (as given in Kahk, Faraday Discuss., 236, 364, 2022). A shift uses no measured value. Bader charges are our DFT code's, in r²SCAN, without the hole. Atoms keep their numbers in the clean stack. A depth counts from the plane that divides two layers, which an interface's own atoms can lie on either side of.", "mean_lines": [{"line": "Ti 2p", "layer": "electrode", "inner_atoms": 40, "of_which_a_hole_counts_in_the_mean": 1, "shift_eV": "the zero", "Ti 2p₃/₂ binding energy from the Fermi level, eV": {"r²SCAN": 455.21, "LAK": 455.08, "PBEsol": 455.64}, "standard_deviation_of_their_initial_state_shifts_in_PBEsol_eV": 0.05}], "atoms_with_a_hole": [{"atom": "Ti132", "place": "in the electrode's outer plane at interface 1", "bonds_angstrom": {"N111": 2.104, "N115": 2.111, "N112": 2.112, "O151": 2.25, "O143": 2.259}, "bader_charge": 1.24, "Ti 2p shift, eV": {"r²SCAN": -0.45, "LAK": -0.45, "PBEsol": -0.42}, "parts_of_PBEsol's_shift_eV": {"initial_state": -0.28, "final_state": -0.14}, "Ti 2p₃/₂ binding energy from the Fermi level, eV": {"r²SCAN": 454.75, "LAK": 454.64, "PBEsol": 455.22}}, {"atom": "Ti18", "place": "in the electrode's outer plane at interface 2", "bonds_angstrom": {"N21": 2.081, "N36": 2.108, "N39": 2.11}, "bond_angles_degrees": [90, 91, 93], "bader_charge": 1.2, "Ti 2p shift, eV": {"r²SCAN": -0.55, "LAK": -0.49, "PBEsol": -0.59}, "parts_of_PBEsol's_shift_eV": {"initial_state": -0.48, "final_state": -0.11}, "Ti 2p₃/₂ binding energy from the Fermi level, eV": {"r²SCAN": 454.66, "LAK": 454.59, "PBEsol": 455.05}}, {"atom": "Ti11", "place": "in the electrode's outer plane at interface 2", "bonds_angstrom": {"O349": 2.018, "N33": 2.068, "N28": 2.07, "N29": 2.095, "O347": 2.147, "O355": 2.329}, "bader_charge": 1.8, "Ti 2p shift, eV": {"r²SCAN": -0.17, "LAK": -0.18, "PBEsol": -0.14}, "parts_of_PBEsol's_shift_eV": {"initial_state": 0.03, "final_state": -0.17}, "Ti 2p₃/₂ binding energy from the Fermi level, eV": {"r²SCAN": 455.04, "LAK": 454.9, "PBEsol": 455.5}}, {"atom": "Ti4", "place": "in the electrode's outer plane at interface 2", "bonds_angstrom": {"O351": 2.0, "N25": 2.007, "N22": 2.025, "N26": 2.091}, "bader_charge": 1.23, "Ti 2p shift, eV": {"r²SCAN": -0.66, "LAK": -0.64, "PBEsol": -0.68}, "parts_of_PBEsol's_shift_eV": {"initial_state": -0.68, "final_state": 0.0}, "Ti 2p₃/₂ binding energy from the Fermi level, eV": {"r²SCAN": 454.55, "LAK": 454.45, "PBEsol": 454.96}}, {"atom": "Ti1", "place": "in the electrode's outer plane at interface 2", "bonds_angstrom": {"N39": 2.035, "N23": 2.036, "N22": 2.07, "Hf340": 2.873}, "bader_charge": 0.98, "Ti 2p shift, eV": {"r²SCAN": -1.11, "LAK": -1.1, "PBEsol": -1.1}, "parts_of_PBEsol's_shift_eV": {"initial_state": -1.12, "final_state": 0.02}, "Ti 2p₃/₂ binding energy from the Fermi level, eV": {"r²SCAN": 454.09, "LAK": 453.98, "PBEsol": 454.54}}, {"atom": "Ti13", "place": "in the electrode's outer plane at interface 2", "bonds_angstrom": {"N31": 2.025, "N34": 2.035, "N35": 2.079, "O348": 2.176, "Hf342": 2.873}, "bader_charge": 1.17, "Ti 2p shift, eV": {"r²SCAN": -0.81, "LAK": -0.79, "PBEsol": -0.81}, "parts_of_PBEsol's_shift_eV": {"initial_state": -0.78, "final_state": -0.03}, "Ti 2p₃/₂ binding energy from the Fermi level, eV": {"r²SCAN": 454.39, "LAK": 454.29, "PBEsol": 454.83}}, {"atom": "Ti45", "place": "2.3 Å into the electrode from the electrode's outer plane at interface 2", "bonds_angstrom": {"N23": 2.09, "N24": 2.092, "N27": 2.103, "N65": 2.12, "N66": 2.179, "N62": 2.185}, "bader_charge": 1.83, "Ti 2p shift, eV": {"r²SCAN": -0.01, "LAK": 0.0, "PBEsol": -0.02}, "parts_of_PBEsol's_shift_eV": {"initial_state": -0.02, "final_state": 0.0}, "Ti 2p₃/₂ binding energy from the Fermi level, eV": {"r²SCAN": 455.19, "LAK": 455.08, "PBEsol": 455.62}}], "agreement_of_the_functionals_on_those_shifts": {"margin": 0.1, "all methods": {"on_each_atom's_sign": {"agree": 6, "disagree": 0, "too_close_to_tell": 1}, "on_each_pair's_order": {"agree": 19, "disagree": 0, "too_close_to_tell": 2}}, "LAK against r²SCAN": {"on_each_atom's_sign": {"agree": 6, "disagree": 0, "too_close_to_tell": 1}, "on_each_pair's_order": {"agree": 20, "disagree": 0, "too_close_to_tell": 1}, "mean_difference": 0.0157, "mean_absolute_difference_as_percent_of_the_mean_size": 3.5, "mean_absolute_difference_in_changes_between_atoms_as_percent_of_their_mean_size": 5.4}, "PBEsol against r²SCAN": {"on_each_atom's_sign": {"agree": 6, "disagree": 0, "too_close_to_tell": 1}, "on_each_pair's_order": {"agree": 19, "disagree": 0, "too_close_to_tell": 2}, "mean_difference": 0.0, "mean_absolute_difference_as_percent_of_the_mean_size": 3.7, "mean_absolute_difference_in_changes_between_atoms_as_percent_of_their_mean_size": 6.9}}, "PBEsol's initial-state shifts of all the Ti atoms, with no hole": [{"layer": "electrode", "bonded_to": "three N and one Hf", "atoms": 2, "mean_eV": -1.06, "range_eV": [-1.12, -0.99]}, {"layer": "electrode", "bonded_to": "three N, one Hf and one O", "atoms": 7, "mean_eV": -0.64, "range_eV": [-0.78, -0.53]}, {"layer": "electrode", "bonded_to": "three N", "atoms": 1, "mean_eV": -0.48}, {"layer": "electrode", "bonded_to": "six N", "atoms": 40, "mean_eV": 0.0, "range_eV": [-0.11, 0.14]}, {"layer": "electrode", "bonded_to": "three N and one O", "atoms": 10, "mean_eV": -0.46, "range_eV": [-0.75, -0.34]}, {"layer": "electrode", "bonded_to": "three N and two O", "atoms": 17, "mean_eV": -0.26, "range_eV": [-0.47, -0.09]}, {"layer": "electrode", "bonded_to": "three N and three O", "atoms": 3, "mean_eV": 0.01, "range_eV": [-0.03, 0.03]}], "median minutes for one hole on 32 CPUs, with each functional starting from the last one's orbitals": {"PBEsol": 43.3, "r²SCAN": 29.8, "LAK": 37.1}, "run_times": ["single points of the ground state in VASP, in PBEsol, then r²SCAN, then LAK (356 atoms): 4,106 s on 32 vCPUs (AMD EPYC).", "single points with a core hole in VASP, in PBEsol, then r²SCAN, then LAK, 7 runs (356 atoms): 4,640 to 8,214 s each on 32 vCPUs (AMD EPYC)."]}